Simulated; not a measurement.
{"material": "amorphous P₁O₂.₁₄N₀.₂₄ on monolayer WS₂", "family": "amorphous insulators on monolayer channels", "design": {"channel": "WS2", "host": "P", "guest": null, "share": 0.1, "nitrogen": 0.1}, "what": "one periodic stack of amorphous P₁O₂.₁₄N₀.₂₄ and monolayer WS₂, with two interfaces", "formula": "W12H8N9O83P37S24", "method": "A stack is periodic, with one perfect trigonal prismatic sheet of 12 formula units between the two faces of a film of the insulator. The film was melted and quenched alone by the learned potential PET-MAD, with every mass set to 25 u, and four hydrogens on each face, which extra anions balance (two H₂O in an oxide). Restraints kept it within 21 Å, the anions apart, and each hydrogen on an anion near its face. That potential, with D3's dispersion, laid the sheet on the film and set the stack's height. Then r²SCAN+rVV10 relaxed its atoms for up to about eight steps at Γ, and r²SCAN at one other k-point lined up the sheet and the film's middle by the potentials at their atoms. The insulator's edges are medians over 4 cells of the glass alone, which PET-MAD quenched and r²SCAN relaxed. They are from PBE0 with 1/ε∞ of exact exchange, in one snapshot of PET-MAD's zero-point and 300 K vibrations. The sheet is cut from the 2H crystal, as r²SCAN+rVV10 relaxes that. Its edges are the free sheet's in HSE06, each moved as spin–orbit coupling moves r²SCAN's. The code is our DFT code, but for the crystal, the spin–orbit shifts and the glass's ε∞, which are VASP's.", "check_against_measurements": {"summary": "This method failed its check, against 20 barriers for holes by photoemission on MoS₂ and WS₂ of one or more layers. A change of insulator was 1.31 eV off (root mean square), where 0.5 was allowed and predicting no change gives 1.28. The values were 1.0 eV off, and the worst, one each of TiO₂ and ZnO, 2.5 eV. Three changes of channel on silica were 0.95 eV off, against 0.57. Six conduction edges by internal photoemission were from 0.4 eV too low to 1.4 eV too high. These figures are from before hydrogen was tethered to the anions in the melt. The channel's gap, which the barrier for electrons subtracts, is unchecked, as are the density, the permittivity and the bonds.", "properties": {}}, "caveats": ["The barriers rest on the dipoles of the film's faces, which the potential and the assumed amount of hydrogen set, and the standard errors leave that out. The potential feels no long-range field, and nothing keeps a film unpolarised. So a stack's barriers are for the film's middle, between faces whose own can differ by 2 eV. An insulator that is grown on a sheet may meet it quite differently, and its screening of the sheet's gap isn't included.", "A stack has a gap if r²SCAN gives it over 0.3 eV at its one k-point. The others are averaged in, and the mean is unsound if they are the majority.", "By our own rule, a cell is partly crystallised if its cations' strongest Bragg peak is over half a perfect crystal's. Glassy ones have 0.15 to 0.4 of it, and some lie between.", "The hybrid's gaps of these glasses can miss those of real films by about 2 eV either way. Silica's is 9.9 eV against a measured 8.9 (Afanas'ev and Stesmans, 2000).", "The quick quench leaves defects in some films, such as molecules of water, or silicon with under four anions."], "this_stack": {"electron_barrier_ev": 0.122, "hole_barrier_ev": 6.464, "r2scan_gap_at_one_k_point_ev": 1.282}, "mean_of_all_stacks": {"electron_barrier_ev": null, "hole_barrier_ev": null, "percent_with_a_gap": 43.75}, "partly_crystallised": false, "strongest_bragg_peak_of_the_cations": 0.332, "closest_pair_across_without_hydrogen": {"atoms": "S–O", "angstrom": 2.94}, "hydrogens_on_no_anion": 0, "oxygens_with_two_or_more_hydrogens": 2, "quench_ps": 15.3, "structure_from_learned_potential": {"lattice_angstrom": [[10.97, 0.0, 0.0], [-5.485, 9.5, 0.0], [0.0, 0.0, 27.016]], "sites_fractional": [["W", 0.1683, 0.6795, 0.0546], ["S", 0.8358, 0.3469, 0.9962], ["S", 0.8348, 0.3458, 0.1117], ["W", 0.3352, 0.0135, 0.0548], ["S", 0.0014, 0.6805, 0.9975], ["S", 0.0019, 0.6793, 0.1128], ["W", 0.1696, 0.1806, 0.0549], ["S", 0.836, 0.8481, 0.9986], ["S", 0.8351, 0.8475, 0.1135], ["W", 0.3353, 0.5129, 0.0549], ["S", 0.0017, 0.1788, 0.9967], ["S", 0.0033, 0.1818, 0.1122], ["W", 0.5018, 0.8461, 0.0546], ["S", 0.1691, 0.5138, 0.9964], ["S", 0.1679, 0.513, 0.1123], ["W", 0.5025, 0.347, 0.0548], ["S", 0.1682, 0.0133, 0.9976], ["S", 0.1692, 0.014, 0.1131], ["W", 0.6687, 0.6798, 0.0555], ["S", 0.3358, 0.3468, 0.9969], ["S", 0.336, 0.3474, 0.1129], ["W", 0.8355, 0.014, 0.0554], ["S", 0.5024, 0.6791, 0.9975], ["S", 0.5018, 0.6805, 0.1129], ["W", 0.6687, 0.1798, 0.0541], ["S", 0.335, 0.8466, 0.997], ["S", 0.3352, 0.8464, 0.1124], ["W", 0.8345, 0.5127, 0.0547], ["S", 0.5013, 0.1796, 0.9967], ["S", 0.5025, 0.1798, 0.1124], ["W", 0.002, 0.8469, 0.0556], ["S", 0.669, 0.5146, 0.9971], ["S", 0.6688, 0.5133, 0.1132], ["W", 0.0022, 0.3467, 0.0542], ["S", 0.6694, 0.0122, 0.9968], ["S", 0.6671, 0.0134, 0.1121], ["O", 0.3418, 0.4057, 0.7205], ["P", 0.6148, 0.6618, 0.369], ["O", 0.9212, 0.7529, 0.7313], ["O", 0.391, 0.1302, 0.4383], ["O", 0.5999, 0.286, 0.7622], ["O", 0.3502, 0.1828, 0.7761], ["O", 0.0894, 0.0125, 0.7727], ["O", 0.8204, 0.7004, 0.5582], ["P", 0.3194, 0.4532, 0.4751], ["P", 0.1903, 0.3447, 0.7459], ["O", 0.5779, 0.4818, 0.7977], ["P", 0.9465, 0.0922, 0.7088], ["P", 0.9415, 0.6574, 0.771], ["O", 0.1198, 0.591, 0.5437], ["N", 0.634, 0.0006, 0.5495], ["O", 0.684, 0.0578, 0.2742], ["O", 0.0434, 0.3458, 0.577], ["O", 0.5934, 0.3579, 0.4708], ["O", 0.305, 0.8529, 0.5308], ["O", 0.8627, 0.9789, 0.8666], ["P", 0.579, 0.8859, 0.3776], ["O", 0.899, 0.3624, 0.6856], ["O", 0.7944, 0.6623, 0.2481], ["O", 0.3772, 0.4026, 0.5187], ["P", 0.7242, 0.9678, 0.2405], ["P", 0.0947, 0.7361, 0.4318], ["O", 0.8421, 0.4026, 0.5006], ["P", 0.1581, 0.7475, 0.5357], ["O", 0.6956, 0.7446, 0.8199], ["O", 0.4654, 0.0307, 0.797], ["O", 0.7959, 0.5314, 0.3556], ["O", 0.9619, 0.7092, 0.8211], ["O", 0.9978, 0.2834, 0.3994], ["N", 0.5716, 0.2951, 0.3734], ["O", 0.0507, 0.6234, 0.7472], ["O", 0.7659, 0.2197, 0.6073], ["O", 0.5133, 0.9699, 0.37], ["P", 0.4729, 0.5576, 0.711], ["N", 0.7858, 0.759, 0.3544], ["P", 0.3958, 0.4568, 0.577], ["O", 0.3016, 0.7203, 0.742], ["P", 0.5454, 0.244, 0.4265], ["P", 0.8996, 0.6951, 0.3553], ["O", 0.1033, 0.2227, 0.7074], ["O", 0.4364, 0.0953, 0.708], ["P", 0.5528, 0.6061, 0.814], ["P", 0.6826, 0.7097, 0.5648], ["P", 0.6383, 0.4195, 0.3356], ["O", 0.8211, 0.9301, 0.2811], ["P", 0.0105, 0.3764, 0.2575], ["O", 0.2434, 0.0851, 0.363], ["O", 0.195, 0.2737, 0.7946], ["O", 0.6417, 0.1872, 0.4503], ["O", 0.6713, 0.1268, 0.6914], ["O", 0.6062, 0.2196, 0.5422], ["P", 0.3402, 0.732, 0.686], ["O", 0.0297, 0.5247, 0.2804], ["O", 0.3002, 0.7199, 0.294], ["O", 0.7523, 0.9741, 0.3673], ["P", 0.7558, 0.8329, 0.8737], ["N", 0.9625, 0.2675, 0.3022], ["O", 0.0651, 0.8551, 0.9032], ["O", 0.5602, 0.5139, 0.3481], ["P", 0.146, 0.1149, 0.3268], ["O", 0.9915, 0.0102, 0.353], ["O", 0.0151, 0.7641, 0.3206], ["O", 0.6103, 0.837, 0.2214], ["O", 0.7992, 0.5135, 0.7619], ["O", 0.1772, 0.4872, 0.3439], ["O", 0.4966, 0.6339, 0.7631], ["P", 0.5745, 0.7332, 0.4656], ["O", 0.7286, 0.8511, 0.5942], ["O", 0.7137, 0.3884, 0.8475], ["O", 0.8638, 0.0695, 0.7529], ["O", 0.6166, 0.8103, 0.8985], ["O", 0.1776, 0.4377, 0.4941], ["O", 0.8673, 0.5251, 0.6051], ["O", 0.9123, 0.762, 0.6423], ["N", 0.1442, 0.454, 0.7493], ["O", 0.1325, 0.0623, 0.45], ["O", 0.5924, 0.5552, 0.6896], ["O", 0.2368, 0.7004, 0.6476], ["O", 0.3064, 0.5396, 0.5729], ["P", 0.4588, 0.1358, 0.7668], ["O", 0.329, 0.4026, 0.4266], ["P", 0.694, 0.3029, 0.4956], ["O", 0.1313, 0.6334, 0.4153], ["O", 0.1861, 0.6238, 0.8258], ["N", 0.5559, 0.5732, 0.5805], ["P", 0.5141, 0.0441, 0.6732], ["O", 0.2124, 0.8919, 0.4176], ["P", 0.193, 0.5737, 0.2942], ["O", 0.4194, 0.6284, 0.4778], ["P", 0.7497, 0.9577, 0.5459], ["O", 0.214, 0.1131, 0.8579], ["N", 0.4958, 0.0664, 0.6177], ["O", 0.3383, 0.3411, 0.6116], ["P", 0.1696, 0.596, 0.7731], ["O", 0.9566, 0.9667, 0.6846], ["O", 0.1561, 0.9041, 0.6836], ["N", 0.5304, 0.7345, 0.3543], ["O", 0.1742, 0.2621, 0.3427], ["P", 0.1952, 0.1224, 0.8047], ["O", 0.9324, 0.3265, 0.2108], ["O", 0.0638, 0.7385, 0.4887], ["P", 0.6206, 0.1141, 0.5801], ["O", 0.184, 0.4608, 0.2528], ["P", 0.6782, 0.4152, 0.7988], ["O", 0.9502, 0.7216, 0.4117], ["O", 0.1533, 0.0837, 0.2755], ["O", 0.0694, 0.7707, 0.5767], ["O", 0.4528, 0.5682, 0.8546], ["O", 0.6309, 0.3883, 0.2833], ["O", 0.8955, 0.0482, 0.5319], ["P", 0.0076, 0.8559, 0.688], ["O", 0.7986, 0.7349, 0.9008], ["P", 0.1503, 0.4669, 0.5513], ["N", 0.6734, 0.7912, 0.513], ["P", 0.0621, 0.3212, 0.3508], ["O", 0.4179, 0.642, 0.6792], ["O", 0.843, 0.0642, 0.2048], ["P", 0.9147, 0.6723, 0.5981], ["O", 0.473, 0.8886, 0.6866], ["P", 0.8381, 0.9235, 0.336], ["P", 0.2313, 0.0446, 0.4199], ["O", 0.5877, 0.8628, 0.4384], ["O", 0.6234, 0.6525, 0.4291], ["P", 0.817, 0.2269, 0.6626], ["O", 0.8834, 0.1272, 0.6601], ["H", 0.7673, 0.1407, 0.2884], ["H", 0.8936, 0.6939, 0.2466], ["H", 0.7478, 0.5616, 0.2434], ["H", 0.8757, 0.1687, 0.2056], ["H", 0.0753, 0.8007, 0.8767], ["H", 0.9077, 0.7826, 0.9015], ["H", 0.1078, 0.9505, 0.889], ["H", 0.5338, 0.7183, 0.8904]]}, "structure_after_r2scan": {"lattice_angstrom": [[10.97, 0.0, 0.0], [-5.485, 9.5, 0.0], [0.0, 0.0, 27.016]], "sites_fractional": [["W", 0.1435, 0.6988, 0.0578], ["S", 0.8095, 0.3658, 0.9992], ["S", 0.8093, 0.3652, 0.1153], ["W", 0.3098, 0.032, 0.0575], ["S", 0.976, 0.6978, 0.0002], ["S", 0.9764, 0.6984, 0.116], ["W", 0.1441, 0.199, 0.0573], ["S", 0.8106, 0.867, 0.0005], ["S", 0.8098, 0.8651, 0.1158], ["W", 0.3097, 0.5318, 0.0575], ["S", 0.9766, 0.1988, 0.9993], ["S", 0.9787, 0.2007, 0.1146], ["W", 0.4764, 0.8653, 0.0576], ["S", 0.1435, 0.5327, 0.9993], ["S", 0.1431, 0.5318, 0.1157], ["W", 0.4766, 0.3655, 0.0575], ["S", 0.1431, 0.0321, 0.9995], ["S", 0.1438, 0.0326, 0.1157], ["W", 0.6432, 0.6987, 0.0577], ["S", 0.3103, 0.3656, 0.9992], ["S", 0.31, 0.3654, 0.1156], ["W", 0.81, 0.0327, 0.0579], ["S", 0.4763, 0.6984, 0.9996], ["S", 0.4761, 0.6984, 0.1157], ["W", 0.6429, 0.1988, 0.0573], ["S", 0.3098, 0.8651, 0.9994], ["S", 0.3101, 0.8656, 0.1157], ["W", 0.8093, 0.5318, 0.0577], ["S", 0.4762, 0.1988, 0.9992], ["S", 0.4766, 0.1987, 0.1155], ["W", 0.977, 0.8656, 0.0578], ["S", 0.6431, 0.5322, 0.9995], ["S", 0.6429, 0.5319, 0.1159], ["W", 0.9766, 0.3662, 0.0572], ["S", 0.6434, 0.032, 0.9995], ["S", 0.6424, 0.0324, 0.1155], ["O", 0.343, 0.403, 0.7186], ["P", 0.6252, 0.657, 0.3669], ["O", 0.9191, 0.7477, 0.7303], ["O", 0.4082, 0.1166, 0.4351], ["O", 0.5965, 0.277, 0.7629], ["O", 0.3423, 0.1748, 0.7664], ["O", 0.0833, 0.0105, 0.765], ["O", 0.8305, 0.6926, 0.557], ["P", 0.3308, 0.4396, 0.4782], ["P", 0.1899, 0.3398, 0.7424], ["O", 0.5523, 0.4544, 0.8011], ["P", 0.9524, 0.0848, 0.7049], ["P", 0.9325, 0.6487, 0.7711], ["O", 0.1335, 0.5864, 0.5406], ["N", 0.6469, 0.9946, 0.5448], ["O", 0.6935, 0.0613, 0.2799], ["O", 0.0535, 0.3449, 0.5793], ["O", 0.6051, 0.3502, 0.4678], ["O", 0.3158, 0.8493, 0.5306], ["O", 0.8815, 0.9655, 0.8503], ["P", 0.5873, 0.88, 0.3774], ["O", 0.9023, 0.3526, 0.6814], ["O", 0.8009, 0.6597, 0.2574], ["O", 0.3917, 0.397, 0.5232], ["P", 0.7236, 0.9674, 0.2443], ["P", 0.1036, 0.7272, 0.4316], ["O", 0.8532, 0.3964, 0.4997], ["P", 0.1689, 0.7433, 0.535], ["O", 0.6973, 0.7131, 0.8212], ["O", 0.4478, 0.0135, 0.7877], ["O", 0.806, 0.5276, 0.353], ["O", 0.9682, 0.7081, 0.82], ["O", 0.0145, 0.2881, 0.4012], ["N", 0.5826, 0.2928, 0.3707], ["O", 0.0297, 0.5998, 0.7456], ["O", 0.772, 0.2116, 0.6031], ["O", 0.5207, 0.9632, 0.3706], ["P", 0.4736, 0.5584, 0.7159], ["N", 0.7976, 0.7564, 0.3555], ["P", 0.4096, 0.4578, 0.5803], ["O", 0.2843, 0.7155, 0.7391], ["P", 0.559, 0.2372, 0.4229], ["P", 0.9107, 0.6909, 0.3538], ["O", 0.1065, 0.219, 0.7026], ["O", 0.4475, 0.1055, 0.7003], ["P", 0.5448, 0.5893, 0.8198], ["P", 0.6974, 0.7091, 0.5636], ["P", 0.6496, 0.4159, 0.332], ["O", 0.8345, 0.935, 0.284], ["P", 0.0144, 0.3744, 0.2588], ["O", 0.2527, 0.0814, 0.3643], ["O", 0.1902, 0.2658, 0.7909], ["O", 0.6605, 0.1855, 0.446], ["O", 0.6755, 0.1163, 0.6867], ["O", 0.6133, 0.2082, 0.5376], ["P", 0.337, 0.7279, 0.6853], ["O", 0.0361, 0.5216, 0.2839], ["O", 0.3074, 0.7181, 0.2947], ["O", 0.7607, 0.9685, 0.3706], ["P", 0.7773, 0.8294, 0.8696], ["N", 0.9749, 0.267, 0.3043], ["O", 0.0884, 0.8532, 0.9033], ["O", 0.5719, 0.5105, 0.3454], ["P", 0.1541, 0.112, 0.3288], ["O", 0.0013, 0.0086, 0.3569], ["O", 0.0317, 0.7681, 0.3222], ["O", 0.6073, 0.8304, 0.232], ["O", 0.7818, 0.515, 0.7632], ["O", 0.1935, 0.4865, 0.3437], ["O", 0.4816, 0.6188, 0.7694], ["P", 0.5814, 0.7221, 0.4644], ["O", 0.7505, 0.8553, 0.5904], ["O", 0.7136, 0.3838, 0.8476], ["O", 0.8627, 0.0634, 0.7469], ["O", 0.6469, 0.8265, 0.8942], ["O", 0.1889, 0.4241, 0.4966], ["O", 0.8783, 0.5173, 0.6027], ["O", 0.9192, 0.7516, 0.6415], ["N", 0.142, 0.4476, 0.7448], ["O", 0.154, 0.0547, 0.4539], ["O", 0.5984, 0.5649, 0.6952], ["O", 0.2447, 0.6951, 0.6429], ["O", 0.3172, 0.5367, 0.5743], ["P", 0.4535, 0.1299, 0.7608], ["O", 0.3411, 0.3837, 0.431], ["P", 0.7062, 0.2964, 0.4924], ["O", 0.1429, 0.624, 0.4184], ["O", 0.1765, 0.6111, 0.8226], ["N", 0.5682, 0.5796, 0.5825], ["P", 0.518, 0.0395, 0.6694], ["O", 0.2202, 0.8815, 0.4154], ["P", 0.2007, 0.5718, 0.294], ["O", 0.4289, 0.6153, 0.4793], ["P", 0.7655, 0.9561, 0.5416], ["O", 0.2189, 0.1007, 0.8499], ["N", 0.5026, 0.0532, 0.6128], ["O", 0.3558, 0.3452, 0.6162], ["P", 0.157, 0.5844, 0.7701], ["O", 0.9638, 0.9606, 0.6797], ["O", 0.1595, 0.891, 0.6841], ["N", 0.5421, 0.731, 0.353], ["O", 0.1862, 0.2597, 0.3453], ["P", 0.1921, 0.1148, 0.7982], ["O", 0.9255, 0.321, 0.2148], ["O", 0.0745, 0.7365, 0.4884], ["P", 0.629, 0.1049, 0.576], ["O", 0.1873, 0.4601, 0.2518], ["P", 0.667, 0.406, 0.8004], ["O", 0.9576, 0.7072, 0.4114], ["O", 0.1581, 0.0798, 0.2775], ["O", 0.0797, 0.764, 0.5763], ["O", 0.4525, 0.5622, 0.8618], ["O", 0.6408, 0.3822, 0.2801], ["O", 0.9085, 0.046, 0.5248], ["P", 0.0122, 0.8488, 0.6883], ["O", 0.8242, 0.7443, 0.9016], ["P", 0.1613, 0.4626, 0.5525], ["N", 0.6857, 0.7825, 0.5102], ["P", 0.0763, 0.3226, 0.3521], ["O", 0.4207, 0.6439, 0.6834], ["O", 0.8371, 0.0579, 0.2069], ["P", 0.9248, 0.6649, 0.5975], ["O", 0.4671, 0.8863, 0.6872], ["P", 0.8493, 0.9226, 0.3382], ["P", 0.2453, 0.0363, 0.4201], ["O", 0.5874, 0.8496, 0.4385], ["O", 0.6271, 0.6405, 0.4273], ["P", 0.8223, 0.2164, 0.6587], ["O", 0.8883, 0.1176, 0.655], ["H", 0.7808, 0.1467, 0.2906], ["H", 0.8835, 0.7207, 0.2381], ["H", 0.7506, 0.5744, 0.2382], ["H", 0.8705, 0.1624, 0.2062], ["H", 0.1043, 0.7938, 0.8809], ["H", 0.9337, 0.788, 0.9021], ["H", 0.1302, 0.9445, 0.8865], ["H", 0.5636, 0.7336, 0.8985]]}, "definitions": "The barrier for holes is the channel's valence edge less the insulator's, and that for electrons is the insulator's conduction edge less the channel's. By our own rule, the glass's valence edge passes over one filled level for every 20 anions, which in oxides usually puts it 0.2 to 0.7 eV under the highest, and with nitrogen can put it further. Its conduction edge passes over up to as many empty levels that are spread over fewer than ten atoms.", "notes_on_the_results": {"why_null": "Most of this design's stacks have no gap, so charge can cross their interfaces and pin the line-up. The mean barriers are left null, as are those of each stack with no gap."}, "run_times": ["r²SCAN and HSE06 on the channel in our DFT code, 2 runs (3 to 12 atoms): 22 to 28 s each on 16 vCPUs (AMD EPYC, Intel Xeon).", "melt, quench and vibrations of the glass with PET-MAD, 6 runs (115 atoms): 1,892 to 2,780 s each on 4 vCPUs (AMD EPYC).", "r²SCAN relaxation of the glass in our DFT code, 4 runs (115 atoms): 360 to 850 s each on 16 vCPUs (AMD EPYC, Intel Xeon).", "levels of the glass in our DFT code, once with HSE06 and twice with dielectric-dependent PBE0, 4 runs (115 atoms): 270 to 405 s each on 16 vCPUs (AMD EPYC).", "r²SCAN relaxation of the glass in our DFT code, with no result, 2 runs: 661 to 1,967 s each on 16 vCPUs (AMD EPYC).", "melt and quench of the film with PET-MAD, 16 runs (137 atoms): 954 to 2,561 s each on 4 vCPUs (AMD EPYC, Intel Xeon).", "relaxation of the sheet on the film with PET-MAD and D3, 16 runs (173 atoms): 258 to 877 s each on 4 vCPUs (AMD EPYC, Intel Xeon).", "r²SCAN+rVV10 relaxation of the stack in our DFT code, 16 runs (173 atoms): 67 to 237 s each on 16 vCPUs (AMD EPYC, Intel Xeon)."]}